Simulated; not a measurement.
{"formula": "C13H7Cl2FO2", "space_group": "P2_1", "property": "band gap under pressure", "method": {"name": "r²SCAN+rVV10, from cells of slightly less and more volume with the shape and atoms relaxed, at 0 K", "program": "dft", "known_error": "In our tests of r²SCAN on nine mostly stiff crystals without moments, the gap's dE/d ln V was on average 1.0 eV from the measured one and its dE/dP 7 meV per GPa, though a soft crystal's error per GPa can be many times that."}, "notes": ["Its molecules, chains or layers are only weakly bound to one another, so the modulus, and any slope per GPa, is rough.", "The remaining notes are on the crystal's structure and ground state.", "In a crystal of molecules, the gap in r²SCAN+rVV10 was typically 35 to 45% narrower than by G₀W₀ in our tests."], "structure": {"cell": {"a": 12.045, "b": 3.777, "c": 12.661, "beta": 104.29}, "sites": [["C", "2a", 0.0591, 0, 0.2862], ["C", "2a", 0.1097, 0.665, 0.1284], ["C", "2a", 0.1349, 0.4736, 0.6063], ["C", "2a", 0.1364, 0.5505, 0.7137], ["C", "2a", 0.1397, 0.855, 0.226], ["C", "2a", 0.189, 0.5649, 0.0716], ["C", "2a", 0.2267, 0.5809, 0.5659], ["C", "2a", 0.2267, 0.7302, 0.7812], ["C", "2a", 0.2563, 0.9291, 0.2679], ["C", "2a", 0.3031, 0.6483, 0.116], ["C", "2a", 0.3179, 0.7573, 0.6339], ["C", "2a", 0.3194, 0.8335, 0.7414], ["C", "2a", 0.3384, 0.8271, 0.2147], ["H", "2a", 0.0651, 0.3269, 0.5547], ["H", "2a", 0.1612, 0.4186, -0.0038], ["H", "2a", 0.2271, 0.5216, 0.4825], ["H", "2a", 0.2243, 0.7907, 0.8642], ["H", "2a", 0.2812, 0.0739, 0.344], ["H", "2a", 0.3904, 0.9758, 0.793], ["H", "2a", 0.428, 0.887, 0.2487], ["O", "2a", 0.0516, 0.4254, 0.762], ["O", "2a", 0.089, 0.1784, 0.3674], ["Cl", "2a", 0.4036, 0.515, 0.0474], ["Cl", "2a", 0.432, 0.8909, 0.5816], ["F", "2a", -0.0011, 0.0643, 0.9139]], "relaxed_in": "r²SCAN+rVV10", "starting_structure": "a measured one from the Crystallography Open Database"}, "values": {"gap_slope_with_pressure_meV_per_GPa": -159, "gap_slope_with_log_volume_eV": 1.82, "least_direct_gap_slope_with_log_volume_eV": 1.81, "hydrostatic_bulk_modulus_GPa": 11.4}, "ground_state": {"method": "r²SCAN+rVV10", "program": "dft", "energy_above_hull_meV_per_atom": 281, "band_gap_eV": 2.93, "magnetic_order": "none"}, "notes_on_the_results": {"notes": ["With 2% less and more volume (steps of 0.02 in ln V), and the shape and atoms relaxed, the pressure changes by +0.25 and −0.21 GPa, which is a bulk modulus of 11.4 GPa. Each 1% of volume changes a by 0.12%, b by 0.41% and c by 0.46%, and the angles too.", "The r²SCAN+rVV10 gap changes by −37 meV when squeezed and by +36 meV when stretched, so dE/d ln V is 1.82 eV and dE/dP is −158.7 meV per GPa.", "The gap stays direct, so the least direct gap has nearly the same slope.", "The remaining notes are on the crystal's structure and ground state.", "Its volume ends 5% smaller than in the measured structure from which it began. The calculation leaves out thermal and zero-point expansion."]}, "run_times": {"this_property": ["r²SCAN+rVV10 relaxation in a fixed cell, 9 runs (50 atoms, 72 k-points): from 32 s (1 step) to 3.7 min (10 steps) on 16 vCPUs (Intel Xeon), summing to 17 min.", "r²SCAN+rVV10 single point with band energies, 3 runs (50 atoms, 18 k-points, bands at 18 k-points): 18 to 19 s each on 16 vCPUs (Intel Xeon), summing to 55 s.", "Together these used 4.9 vCPU-hours."]}}